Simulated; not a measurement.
{"formula": "Al4Cr2O9", "space_group": "P-3c1", "property": "Bader charges", "method": {"name": "r²SCAN+U (U = 1 eV on Cr), with Bader's analysis of the density", "program": "our DFT code", "known_error": "In our tests on over 100 crystals, our DFT code's and VASP's mean charges of an element differed by 0.01 e in the median, and by about 0.3 e at most, in perchlorates, where our DFT code's match a calculation with all the electrons."}, "notes": ["Sites are numbered by element in the order of the structure's list, and are given only where an element's atoms differ by 0.05 e or more.", "A Bader charge is not an oxidation state: in a salt it's usually smaller, and in an alloy it also counts how the atoms share the space.", "Our own script averages the atoms' charges, and gives any maximum of the density on a bond between two like atoms of a non-metal or metalloid to those atoms.", "The remaining notes are on the crystal's structure and ground state.", "In our tests on oxides, the gap in r²SCAN with a U missed measured ones by 0.5 eV on average, and was about as often too wide as too narrow.", "r²SCAN+U can choose the wrong magnetic order, or give one to a crystal that really has none."], "values": {"mean_charges_e": {"Al": 2.59, "Cr": 1.86, "O": -1.56}, "charges_of_unlike_sites_e": {"O1": -1.51, "O2": -1.59}, "mean_basin_volumes_Å3": {"Al": 3.2, "Cr": 7.5, "O": 11.7}}, "structure": {"cell": {"a": 4.843, "c": 13.16}, "sites": [["Al", "4d", "1/3", "2/3", 0.019], ["Al", "4d", "1/3", "2/3", 0.3176], ["Cr", "4c", 0, 0, 0.1505], ["O", "6f", 0.3191, 0, 0.25], ["O", "12g", 0.0279, 0.3724, 0.9179]], "relaxed_in": "r²SCAN+U (U = 1 eV on Cr)", "starting_structure": "a calculated one from the Alexandria database"}, "ground_state": {"method": "r²SCAN+U", "program": "our DFT code", "energy_above_hull_meV_per_atom": 16, "magnetic_order": "antiferromagnetic"}, "run_times": {"this_property": ["Our DFT code, r²SCAN+U single point with Bader charges (60 atoms, 72 k-points, spin-polarised): 80 s on 16 vCPUs (AMD EPYC)."]}}